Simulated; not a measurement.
{"film": "amorphous In–Zn oxide (In:Zn = 5:1)", "defect": "an oxygen vacancy", "method": "Plane-wave PAW DFT in VASP 6.6.1, with the potentials In_d, Ga_d_GW, Zn, O and H, at 450 eV, in a periodic amorphous cell of about 72 metal atoms, made self-consistent at the one k-point (¼, ¼, ¼). Each run begins with a rough one in PBEsol, which in a charged cell gives a BRMIX warning, as it starts from neutral atoms. Every run is a single point at a structure that r²SCAN relaxed in our DFT code, in a cell that a learned potential had quenched. A defect's structure is a minimum from a search about one site. It needn't be the lowest there, nor its charge the stable one. The cell has one defect for about 100 O, and a uniform background cancels any charge. Its O are matched to the perfect film's by the least movement, which also names any vacant site, and a distance from the defect is from the nearest of that site and its H. r²SCAN and LAK are meta-GGAs, and HSE06 is a screened hybrid. A shift is a core electron's binding energy, as XPS sees it, less its element's mean in the perfect cell. An initial-state shift has no hole, and is that of the depth of r²SCAN's 1s level, for the metals too. A shift with the hole comes from the cost in total energy of taking an electron from one atom's O 1s, In 3d, Ga 2p or Zn 2p shell and out of the cell, while the valence electrons relax, without spin, and the atoms and the other core electrons are held. That cost less the 1s level's depth is set against its mean over eight O, or two atoms of that metal, drawn at random from the perfect cell, and the difference is added to the initial-state shift. A defect's cell is aligned with the perfect one on the levels of the half of the atoms that lie furthest from the defect. The atoms described are any hydroxyl's O, the nearest metal to any H on metal and, where electrons are trapped, the nearby metal or pair of metals whose spheres gain most s electrons in r²SCAN. Beside an H, those must also match the metals that hold the electrons in our DFT code. If that leaves no O or no metal, the most changed one is added, which is that within 4 Å whose 1s level the defect moves most, up or down. In, Ga and Zn count as bonded to O within 2.65, 2.35 and 2.5 Å, and to H within 2.45, 2.2 and 2.25, and H to O within 1.3.", "film's_making": "The film is modelled by 7 cubic, periodic and stoichiometric cells of 174 atoms, with no surface and no hydrogen of their own. A learned potential cooled each from a melt, at 30 K/ps from 1,900 to 700 K, at no pressure. Most compositions were cooled more slowly, but those like this one then tend to crystallise. 1 more of this film's cells was dropped for beginning to crystallise. r²SCAN relaxed the cells to zero pressure, though a cube keeps a shear stress of about 1 GPa, and aged them: it put a vacancy (neutral, and +2) or a proton at each O, or a hydride beside each metal atom, relaxed, undid that and relaxed again, and kept any form that was over 0.04 eV lower with no O–O or metal–metal bond. A wider search can still find lower ones. A sputtered or ALD film isn't made so, and its structure may differ.", "known_errors": "An initial-state shift can have the wrong sign beside a defect: in our first 450 or so defects, r²SCAN's hole added 0.4 to 1.0 eV at a hydroxyl, and took 0.3 to 1.0 eV from a metal with trapped electrons, 0.2 ± 0.1 from a hydride's metal and 0.1 ± 0.2 from an O beside a vacancy. Beside a charged defect that was alone, with no free carriers, the shifts would be roughly 0.2 eV higher for each positive charge and lower for each negative one, which can be 100% of them, and that isn't added. The few drawn atoms leave the zero of the shifts with a hole unsure by about 0.04 eV, or 8% of a shift of 0.5 eV. In five defects' cells, a cutoff of 600 eV or four k-points moved r²SCAN's shifts by at most 0.01 eV, or 2% of their mean size. Between gases, such shifts were within about 5% of those of PySCF with all electrons, though each metal had only two or three gases. No larger cell was tried, and no second code has repeated a film.", "lab_check": "Against hydroxyls' measured O 1s shifts in eight crystalline hydroxides and oxyhydroxides, r²SCAN's were 14% (0.16 eV) off on average, mostly too small, which passes our bar of 25%. LAK's and HSE06's were 12% off. In amorphous InGaZnO₄, ZnGa₂O₄ and ZnAl₂O₄, seven separations of O 1s from a metal's line, less the same in that metal's own oxide, were 92% (0.23 eV) off in r²SCAN, which misses that bar, though the sources themselves scatter by 0.1 to 0.3 eV. The shifts of metal–metal bonds in GaSe and InSe had the right sign and were 33% too small, but are too few for a test. No shift at a vacancy or a hydride was checked.", "series": "XPS shifts: oxygen vacancies in amorphous In–Zn oxide (In:Zn = 5:1)", "cell": {"name": "cell 1, site 108, from a later search", "atoms_with_no_defect": "In60 Zn12 O102", "side_Å": 13.3, "film's_density_g/cm³": 6.63}, "charge": "+2", "metals_about_the_vacant_site_in_the_perfect_film": "In3", "atoms_within_4_Å_of_the_defect_or_described_below,_by_their_numbers_in_this_cell,_xyz_in_Å": "the vacant site: 0.00 0.00 0.00; O 95: -1.41 0.59 0.87; In 56: 0.23 0.03 1.91; In 22: -1.81 -0.39 -0.98; O 165: 2.04 0.51 0.89; O 130: -0.65 -1.85 -2.07; O 94: -1.46 1.61 -1.94; In 31: 2.86 -0.46 -0.67; O 78: 1.10 -1.84 2.15; O 85: 1.96 -2.34 -0.90; O 114: 2.36 0.11 -2.57; O 125: -2.96 -1.90 -0.06; O 102: 0.85 1.78 2.99; O 119: -0.79 3.46 0.61; In 8: -2.68 2.42 0.44; In 48: 1.25 -1.60 -3.11; In 50: 1.22 -3.43 0.76; O 149: -3.66 0.85 -0.57; In 47: -0.17 3.58 -1.45", "about_this_form": ["The perfect film here is a lower form of the cell, to which the search for this defect led, though the drawn atoms are the first form's.", "The film doesn't go back once this defect is undone, so its changes include a lasting rearrangement."], "atoms": [{"line": "O 1s of atom 149", "is": "the most changed O within 4 Å", "neighbours_(and_how_many_O_each_metal_has)": "In at 2.11 Å (5 O), In at 2.12 Å (5 O), In at 2.23 Å (6 O), In at 2.27 Å (6 O)", "from_the_defect_Å": 3.8, "in_the_perfect_film": "In at 2.13 Å (5 O), In at 2.14 Å (5 O), In at 2.25 Å (6 O), In at 2.37 Å (6 O)", "moved_from_there_Å": 0.3, "initial-state_shift_in_r²SCAN_eV": -0.06, "of_which_the_change_from_the_perfect_film_eV": -0.59, "shift_with_the_hole_eV": {"r²SCAN": -0.1, "LAK": -0.12, "HSE06": -0.1}}, {"line": "In 3d of atom 56", "is": "the most changed metal within 4 Å", "neighbours": "O at 2.02, 2.08, 2.13, 2.14 and 2.27 Å; nearest metal Zn at 3.02 Å", "from_the_defect_Å": 1.92, "in_the_perfect_film": "O at 2.01, 2.09, 2.16, 2.17 and 2.27 Å; nearest metal Zn at 2.91 Å", "moved_from_there_Å": 0.35, "initial-state_shift_in_r²SCAN_eV": -0.15, "of_which_the_change_from_the_perfect_film_eV": -0.36, "shift_with_the_hole_eV": {"r²SCAN": -0.13, "LAK": -0.17, "HSE06": -0.1}}], "other_atoms_within_4_Å": {"columns": "the atom (and its neighbours), its distance from the defect in Å, its initial-state shift in r²SCAN, and the change in that from the perfect film, in eV", "rows": ["O 95 (In3, was In4) 1.76 -0.20 -0.44", "In 22 (6 O) 2.09 -0.05 0.11", "O 165 (In3) 2.28 -0.09 0.31", "O 130 (In4) 2.85 0.34 0.12", "O 94 (In4) 2.92 0.05 0.00", "In 31 (4 O) 2.97 -0.17 -0.02", "O 78 (In4) 3.04 0.12 -0.08", "O 85 (In4, was In3) 3.18 0.07 0.12", "O 114 (In3) 3.49 -0.33 -0.20", "O 125 (In3, was In4) 3.52 -0.34 -0.07", "O 102 (In3Zn) 3.58 0.34 -0.01", "O 119 (In3Zn, was In3) 3.60 0.33 0.36", "In 8 (5 O) 3.64 0.46 0.13", "In 48 (6 O) 3.71 0.01 0.17", "In 50 (5 O) 3.72 0.02 -0.01", "In 47 (5 O) 3.87 0.25 0.19"]}, "initial-state_shifts_in_r²SCAN_of_the_cell's_101_O": {"mean_change_from_the_perfect_film_of_the_11_within_4_Å_eV": -0.04, "greatest_eV": {"here": 0.7, "at_the_same_sites_in_the_perfect_film": 0.66}, "number_over_+0.8_eV": {"here": 0, "at_the_same_sites_in_the_perfect_film": 0}}, "rough_addition_to_the_shifts_beside_the_defect_if_it_were_alone,_with_no_background_or_free_carriers,_as_a_point_charge_in_the_film's_calculated_static_permittivity_eV": 0.33, "mean_seconds_for_one_hole_on_16_vCPUs,_with_the_last_two_starting_from_r²SCAN's_orbitals": {"the start in PBEsol": 218, "r²SCAN": 312, "LAK": 416, "HSE06": 1848}, "run_times": ["r²SCAN ground state, with core levels and field gradients, in VASP, 2 runs (173 to 174 atoms): 397 to 604 s each on 16 vCPUs (Intel Xeon).", "single points with a core hole in r²SCAN, then LAK, then HSE06, in VASP, 2 runs (173 atoms): 2,024 to 3,565 s each on 16 vCPUs (AMD EPYC, Intel Xeon).", "LAK ground state, with core levels and field gradients, in VASP (173 atoms): 582 s on 16 vCPUs (AMD EPYC).", "HSE06 ground state, with core levels and field gradients, in VASP (173 atoms): 2,318 s on 16 vCPUs (Intel Xeon)."]}